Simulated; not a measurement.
{"material": "amorphous SiO₂/largely crystalline HfO₂ with an oxide layer of 75% Ca and 25% Ti", "family": "dipole layers between amorphous silica and largely crystalline hafnia", "design": {"dopant": "Ti", "codopant": "Ca", "share": 75}, "added_cations_1e14_per_cm2": {"Ca": 5.44, "Ti": 1.81}, "method": "Learned potentials made this structure. NEP89 quenched the two films, and PET-MAD relaxed them, and then, with every mass set to 25 u, melted the middle of the stack at 5000 K, held it at 3200 K for 4.5 ps, cooled it to 1400 K in 9 ps and then to 100 K, and relaxed it. r²SCAN at 500 eV (PAW, Γ point, dipole correction) then relaxed it for up to 12 steps, towards 0.12 eV/Å. Atoms tagged 0 stayed where the potentials put them, and those tagged 2 moved as one body. The undoped stacks' and crystalline oxides' values were calculated beforehand in the DFT code, with the same PAW files. A threshold shift is the vacuum step of a blank, which is the same stack with a layer of HfO₂, less this stack's.", "check_against_measurements": "This method missed its check: for six elements, differences between mean shifts were 0.32 V off, where 0.25 was allowed and predicting no change gives 0.44. That supports a large change's direction, and not its size. The other quantities are unchecked. No measured shift was compared for Ca. Measured with Ti alone, in other stacks: about +0.25 V for 1 nm of its oxide (Maeng et al., Applied Physics Letters 96, 082905, 2010).", "limits": "There is no silicon channel, gate metal or fixed charge, and the layer was put at the interface by hand. The potentials have no explicit long-range electrostatics. PET-MAD's energies favour large dipoles more than r²SCAN's do, so it probably exaggerates differences between layers. The slab's free faces can set its gap. The melt's height is fixed by an assumed volume for each oxide, which the added thickness mostly repeats.", "note": "This is one small glass. Its step scatters from glass to glass by 0.6 to 1.2 V, depending on the layer, so only the mean of many is a prediction. A state's shares are as the DFT code divides it among the atoms, and another division would give other shares.", "zero_of_the_shifts": "The blank only adds HfO₂ to HfO₂, which should shift nothing, yet its vacuum step lies 0.26 ± 0.05 V from that of the stack with no layer, for an unknown cause. So the zero of these shifts is unsure by about that much, and those from the blank were mostly more negative than the measured ones.", "threshold_shift_of_all_cells_V": {"mean": -0.563, "standard_error": 0.072, "cells": 128, "mean_from_the_stack_with_no_layer": -0.298}, "r2SCAN": {"vacuum_step_hafnia_less_silica_eV": -2.279, "slab_gap_eV": 2.792, "highest_filled_state_shares": {"O": 0.94, "Si": 0.03, "Hf": 0.0, "Ca": 0.03, "Ti": 0.0}, "lowest_empty_state_shares": {"O": 0.39, "Si": 0.0, "Hf": 0.54, "Ca": 0.01, "Ti": 0.06}, "threshold_shift_V": 0.355, "largest_force_left_eV_per_angstrom": 0.102, "dopants": {"Ca": {"effective_coordination_number": 4.45, "oxygen_bond_angstrom": 2.313, "share_of_its_oxygens_on_Si": 0.42, "share_of_its_oxygens_on_Hf": 0.62}, "Ti": {"effective_coordination_number": 4.4, "oxygen_bond_angstrom": 1.841, "share_of_its_oxygens_on_Si": 0.38, "share_of_its_oxygens_on_Hf": 0.5}}, "Si_O_Si_bridges": 41, "oxygens_on_one_Si": 14, "O_O_bonds": 0}, "structure_from_the_learned_potentials": {"cell_angstrom": [10.5, 10.5, 29.0], "elements": "O O O O O Si O Si O O O O Si O Si O Si O Si O O O O Si O Si Si Si O Si O O O Si O Si Si O Si Si O O Si O O Si O Si O O O O O O O Si Si O O O O Si O O O O O O Si O O Si O O O O Hf O Hf Hf Hf Hf O O O O O O O Hf O O O O O O Hf O Hf Hf O O O O O O Hf O O O O Hf O Hf O O O Hf O Hf O O O O Hf O O O O O Hf Hf Hf O O Hf Hf O O Hf O Hf Hf Hf Ca O O O Ca Ca Ti O O Ti Ca Ca O O O O O Ca", "tags": "111010001010100110011111111010010001111111010010001100111010000001000010112111222221212221211121221211112122112121212222221122122212111112112112111111111111111111", "positions_angstrom": [[3.591, 2.164, 10.003], [2.581, 7.834, 10.154], [6.317, 5.159, 11.588], [7.817, 4.798, 8.115], [10.261, 3.949, 12.228], [1.522, 1.25, 6.364], [5.402, 3.393, 7.858], [4.64, 0.647, 6.496], [0.476, 6.438, 18.026], [2.52, 8.545, 5.544], [4.363, 4.824, 9.824], [1.077, 5.396, 6.845], [4.266, 0.734, 9.555], [9.558, 6.74, 8.076], [8.636, 4.002, 6.959], [9.305, 1.014, 9.047], [2.945, 7.581, 11.749], [3.071, 0.876, 6.25], [10.462, 2.067, 8.718], [1.655, 6.845, 12.455], [2.352, 4.752, 14.068], [7.645, 6.742, 9.96], [2.256, 1.74, 12.252], [9.38, 4.948, 13.123], [10.351, 10.45, 13.668], [1.49, 6.136, 13.919], [2.191, 3.464, 15.044], [1.106, 8.886, 6.262], [8.231, 4.078, 13.804], [4.436, 5.568, 5.863], [0.708, 10.421, 5.802], [0.468, 2.672, 10.08], [4.964, 9.688, 5.862], [10.241, 6.297, 6.657], [1.336, 2.779, 5.759], [7.106, 7.841, 14.028], [4.715, 5.014, 11.38], [5.449, 0.284, 10.537], [2.942, 2.892, 11.333], [8.789, 10.124, 13.222], [4.108, 6.428, 11.852], [9.84, 5.064, 9.914], [2.011, 4.146, 6.391], [8.307, 9.932, 11.736], [1.316, 8.785, 7.888], [4.153, 4.334, 8.343], [1.998, 4.231, 10.986], [5.995, 3.208, 6.334], [0.04, 7.7, 5.879], [4.352, 5.691, 7.484], [10.409, 5.767, 14.095], [1.848, 7.215, 15.054], [7.597, 3.036, 6.228], [9.241, 5.176, 5.99], [3.005, 10.226, 9.416], [0.37, 4.11, 10.754], [7.324, 6.419, 11.534], [9.753, 3.099, 7.7], [6.74, 7.682, 12.377], [5.626, 4.54, 5.469], [3.855, 8.33, 7.783], [4.02, 8.399, 6.153], [4.667, 7.1, 5.417], [5.421, 1.825, 5.73], [1.115, 1.322, 7.909], [3.453, 8.84, 12.638], [2.792, 3.655, 7.744], [5.012, 0.698, 8.08], [2.661, 8.774, 8.806], [3.067, 4.83, 5.349], [4.201, 3.644, 12.086], [8.626, 5.834, 9.045], [0.747, 2.632, 14.711], [0.283, 9.059, 17.727], [2.162, 2.026, 23.65], [5.125, 3.487, 19.007], [1.964, 5.037, 18.24], [1.998, 10.127, 15.663], [7.412, 8.424, 23.222], [2.16, 5.838, 22.127], [0.411, 8.425, 23.225], [0.412, 3.174, 23.225], [7.412, 6.951, 21.834], [5.461, 8.684, 19.642], [0.411, 9.676, 21.64], [0.58, 1.168, 18.004], [0.412, 1.702, 21.835], [5.662, 7.279, 23.649], [0.412, 4.425, 21.642], [1.652, 0.998, 13.994], [9.159, 9.718, 23.596], [7.42, 6.775, 18.092], [8.923, 0.473, 16.496], [7.389, 9.674, 18.427], [9.16, 2.026, 23.648], [9.213, 6.309, 20.072], [3.912, 8.424, 23.226], [7.41, 1.701, 21.834], [3.854, 2.152, 19.663], [5.661, 5.837, 22.127], [5.652, 6.255, 20.012], [7.598, 2.757, 15.947], [2.103, 0.977, 20.085], [9.044, 4.959, 16.298], [2.161, 7.277, 23.651], [10.416, 3.861, 18.544], [5.66, 0.588, 22.124], [9.161, 7.277, 23.65], [2.113, 6.266, 20.036], [3.785, 6.036, 18.057], [3.909, 4.424, 21.643], [0.468, 7.707, 19.615], [7.411, 9.675, 21.639], [0.566, 2.3, 19.683], [3.909, 9.674, 21.641], [2.189, 8.764, 19.396], [2.159, 9.719, 23.599], [2.16, 0.589, 22.125], [0.412, 6.952, 21.836], [9.161, 0.589, 22.124], [5.661, 2.028, 23.649], [5.66, 4.469, 23.601], [3.687, 0.973, 18.053], [9.26, 8.781, 19.777], [7.411, 3.173, 23.225], [3.911, 1.702, 21.836], [9.216, 1.25, 19.885], [3.911, 6.95, 21.838], [7.409, 4.424, 21.642], [2.158, 4.468, 23.602], [5.384, 10.199, 18.206], [9.161, 5.838, 22.126], [7.358, 7.924, 19.718], [7.646, 0.637, 13.863], [7.355, 6.438, 14.704], [9.068, 5.446, 18.223], [3.837, 7.501, 19.463], [9.161, 4.467, 23.598], [2.292, 3.466, 19.445], [9.313, 10.317, 18.373], [5.662, 9.719, 23.598], [2.128, 10.151, 17.74], [5.825, 5.164, 18.189], [3.911, 3.173, 23.226], [7.186, 2.584, 19.796], [2.028, 4.013, 16.555], [5.565, 0.938, 19.936], [8.742, 6.095, 12.186], [0.084, 8.61, 15.367], [5.584, 9.841, 12.498], [7.488, 4.691, 15.392], [7.594, 4.203, 18.529], [5.865, 8.711, 14.519], [7.39, 1.037, 15.64], [7.665, 10.499, 9.746], [9.895, 2.757, 16.464], [3.138, 2.192, 14.798], [8.541, 8.696, 14.114], [3.902, 8.885, 17.563], [5.875, 4.874, 16.26], [5.924, 0.414, 16.448], [3.733, 8.433, 15.136]]}, "structure_after_r2SCAN": {"cell_angstrom": [10.5, 10.5, 29.0], "elements": "O O O O O Si O Si O O O O Si O Si O Si O Si O O O O Si O Si Si Si O Si O O O Si O Si Si O Si Si O O Si O O Si O Si O O O O O O O Si Si O O O O Si O O O O O O Si O O Si O O O O Hf O Hf Hf Hf Hf O O O O O O O Hf O O O O O O Hf O Hf Hf O O O O O O Hf O O O O Hf O Hf O O O Hf O Hf O O O O Hf O O O O O Hf Hf Hf O O Hf Hf O O Hf O Hf Hf Hf Ca O O O Ca Ca Ti O O Ti Ca Ca O O O O O Ca", "tags": "111010001010100110011111111010010001111111010010001100111010000001000010112111222221212221211121221211112122112121212222221122122212111112112112111111111111111111", "positions_angstrom": [[3.5, 2.163, 10.065], [2.536, 7.841, 10.147], [6.226, 5.252, 11.612], [7.817, 4.798, 8.115], [10.126, 4.005, 12.278], [1.522, 1.25, 6.364], [5.402, 3.393, 7.858], [4.64, 0.647, 6.496], [0.018, 6.752, 18.104], [2.52, 8.545, 5.544], [4.307, 4.814, 9.838], [1.077, 5.396, 6.845], [4.226, 0.778, 9.54], [9.558, 6.74, 8.076], [8.636, 4.002, 6.959], [9.315, 1.005, 9.044], [2.833, 7.606, 11.75], [3.071, 0.876, 6.25], [10.462, 2.067, 8.718], [1.514, 6.916, 12.453], [2.23, 4.974, 14.205], [7.63, 6.75, 9.95], [2.204, 1.815, 12.397], [9.263, 5.013, 13.198], [10.079, 10.737, 13.838], [1.331, 6.321, 13.957], [1.905, 3.728, 15.194], [1.106, 8.886, 6.262], [8.159, 4.174, 13.99], [4.436, 5.568, 5.863], [0.708, 10.421, 5.802], [0.41, 2.691, 10.104], [4.964, 9.688, 5.862], [10.241, 6.297, 6.657], [1.336, 2.779, 5.759], [6.916, 8.011, 13.95], [4.631, 5.056, 11.395], [5.417, 0.378, 10.524], [2.876, 2.919, 11.397], [8.544, 10.383, 13.343], [3.98, 6.444, 11.871], [9.799, 5.084, 9.954], [2.011, 4.146, 6.391], [8.127, 10.219, 11.842], [1.316, 8.785, 7.888], [4.153, 4.334, 8.343], [1.91, 4.243, 11.079], [5.995, 3.208, 6.334], [0.04, 7.7, 5.879], [4.352, 5.691, 7.484], [10.275, 5.873, 14.159], [1.633, 7.476, 15.039], [7.597, 3.036, 6.228], [9.241, 5.176, 5.99], [3.007, 10.226, 9.416], [0.289, 4.115, 10.813], [7.252, 6.496, 11.522], [9.753, 3.099, 7.7], [6.664, 7.825, 12.284], [5.626, 4.54, 5.469], [3.855, 8.33, 7.783], [4.02, 8.399, 6.153], [4.667, 7.1, 5.417], [5.421, 1.825, 5.73], [1.115, 1.322, 7.909], [3.329, 8.869, 12.631], [2.792, 3.655, 7.744], [5.012, 0.698, 8.08], [2.661, 8.774, 8.806], [3.067, 4.83, 5.349], [4.143, 3.688, 12.125], [8.626, 5.834, 9.045], [0.472, 2.924, 14.781], [-0.143, 9.366, 17.787], [1.689, 2.37, 23.747], [4.662, 3.78, 19.044], [1.499, 5.344, 18.345], [1.68, 10.368, 15.746], [6.939, 8.768, 23.32], [1.687, 6.181, 22.225], [-0.062, 8.769, 23.323], [-0.061, 3.517, 23.322], [6.939, 7.294, 21.932], [5.013, 9.001, 19.76], [-0.062, 10.019, 21.738], [0.161, 1.471, 18.079], [-0.061, 2.046, 21.932], [5.189, 7.623, 23.746], [-0.061, 4.769, 21.74], [1.395, 1.267, 14.134], [8.686, 10.062, 23.693], [6.977, 7.11, 18.182], [8.441, 0.84, 16.634], [6.949, 9.995, 18.553], [8.687, 2.37, 23.746], [8.748, 6.631, 20.164], [3.439, 8.767, 23.323], [6.937, 2.045, 21.932], [3.396, 2.461, 19.749], [5.188, 6.181, 22.224], [5.18, 6.561, 20.096], [7.07, 3.035, 16.032], [1.648, 1.306, 20.188], [8.604, 5.257, 16.395], [1.688, 7.621, 23.748], [9.963, 4.172, 18.622], [5.187, 0.932, 22.222], [8.688, 7.621, 23.748], [1.645, 6.585, 20.131], [3.329, 6.33, 18.155], [3.436, 4.767, 21.741], [0.021, 8.019, 19.694], [6.938, 10.018, 21.736], [0.111, 2.604, 19.748], [3.436, 10.017, 21.739], [1.745, 9.077, 19.492], [1.686, 10.062, 23.696], [1.687, 0.932, 22.223], [-0.062, 7.296, 21.933], [8.688, 0.933, 22.221], [5.188, 2.372, 23.747], [5.187, 4.813, 23.698], [3.246, 1.261, 18.156], [8.829, 9.105, 19.867], [6.938, 3.517, 23.323], [3.438, 2.045, 21.933], [8.766, 1.561, 19.969], [3.438, 7.294, 21.936], [6.936, 4.768, 21.739], [1.685, 4.812, 23.699], [4.946, 10.495, 18.309], [8.688, 6.182, 22.223], [6.92, 8.245, 19.811], [7.374, 0.843, 14.006], [7.096, 6.58, 14.584], [8.606, 5.757, 18.316], [3.401, 7.802, 19.553], [8.688, 4.811, 23.696], [1.834, 3.781, 19.548], [8.884, 10.631, 18.451], [5.189, 10.063, 23.695], [1.715, 10.425, 17.812], [5.373, 5.47, 18.249], [3.438, 3.517, 23.324], [6.733, 2.876, 19.867], [1.612, 4.316, 16.672], [5.103, 1.26, 20.041], [8.627, 6.149, 12.246], [-0.16, 8.793, 15.418], [5.364, 9.934, 12.44], [7.119, 4.923, 15.413], [7.136, 4.532, 18.662], [5.658, 8.85, 14.448], [6.922, 1.301, 15.718], [7.625, 10.598, 9.766], [9.467, 3.072, 16.442], [2.836, 2.427, 15.047], [8.324, 8.89, 14.148], [3.483, 9.159, 17.674], [5.524, 5.259, 16.323], [5.462, 0.567, 16.486], [3.529, 8.688, 15.183]]}, "run_times": ["melt and quench of 2 cells with the learned potential PET-MAD, 64 runs (162 atoms): 3,599 to 6,695 s each on 4 vCPUs (AMD EPYC, Intel Xeon).", "r²SCAN relaxation, 128 runs (162 atoms): 122 to 796 s each on 16 vCPUs (AMD EPYC, Intel Xeon).", "HSE06 single point, 4 runs (162 atoms): 448 to 781 s each on 16 vCPUs (AMD EPYC, Intel Xeon)."]}